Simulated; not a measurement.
{"material": "Mo₀.₅W₀.₅S₂ on HfSe₂", "family": "stacked monolayers of transition-metal dichalcogenides", "design": {"first": "HfSe2", "second": "Mo0.5W0.5S2"}, "what": "The band offsets of one monolayer on another. The barrier for an electron is the second sheet's conduction edge less the first's, and for a hole the first's valence edge less the second's. Where a sheet's two faces are of different elements, the one named last faces the other sheet. A polar sheet's free structure may be given either way up. No sheet's stability was tested. Structures are Cartesian, in Å.", "method": "Each free sheet is relaxed in r²SCAN+rVV10 within its structure type, after a rough relaxation in PBEsol. Its band edges against the vacuum are HSE06's, with r²SCAN's shift by spin–orbit coupling. A slightly strained common cell, relaxed in r²SCAN+rVV10, adds the dipole that joining makes. It stands for a twisted or incommensurate stack, on which the spacing and binding depend. The sheets' mixing of states and screening of each other are left out, as are excitons, and an alloy is one ordered cell. All is in VASP, without spin polarisation.", "check_against_measurements": {"summary": "Five measured barriers for electrons, all between dichalcogenides of Mo, W or Pt, were missed by 0.07 eV on average, and the difference between two that share a sheet by 0.13 eV, against 0.29 for predicting no change. Three are differences of excitons' energies that neglect their binding, so are probably too small (Baranowski 2017, Catanzaro 2023, Zhao 2024), one is converted from a valence offset (Li 2021, with Goryca 2019's gaps), and the only one from tunnelling spectra was missed by 0.26 eV (Zhang 2025). No polar sheet, no sheet of Zr, Hf or Pd, and no gap or binding energy was checked.", "properties": {"barrier for electrons": {"bar": "missed, with only five measured junctions and four independent changes, where it asks for six of each (their error in a change was 0.13 eV, against 0.29 for predicting none)", "least_change_taken_as_resolved": "0.3 eV"}}, "failed": {"barrier for holes": "an error in a change of 1.12 eV, against a bar of 0.35 and 1.07 for predicting no change, mostly through three doubtful measurements among nine"}}, "caution": "Some of these results are doubtful; see the notes after them.", "first": {"name": "HfSe2", "formula": "HfSe2", "structure_type": "octahedra, like CdI₂", "edges_against_the_facing_vacuum_eV": {"r2SCAN": {"valence": -5.887, "conduction": -4.928}, "HSE06": {"valence": -6.115, "conduction": -4.794}, "HSE06_with_spin_orbit_shift": {"valence": -5.924, "conduction": -4.792}}, "edges_in_this_cell's_zone": ["Γ", "M"], "gap_eV": 1.132, "least_direct_gap_eV": 2.052, "vacuum_rise_from_far_to_facing_side_eV": -0.0, "before_relaxing": {"symbols": ["Se", "Hf", "Se"], "cell": [[3.861, 0.0, 0.0], [-1.9305, 3.343724, 0.0], [0.0, 0.0, 17.046895]], "positions": [[-0.0, 2.229149, 7.0], [0.0, 0.0, 8.523448], [1.9305, 1.114575, 10.046895]]}, "relaxed": {"symbols": ["Se", "Hf", "Se"], "cell": [[3.752469, 0.0, 0.0], [-1.876235, 3.249734, 0.0], [0.0, 0.0, 17.114778]], "positions": [[-0.0, 2.166489, 7.0], [-0.0, 0.0, 8.557389], [1.876235, 1.083245, 10.114778]]}}, "second": {"name": "Mo0.5W0.5S2", "formula": "MoWS4", "structure_type": "trigonal prisms, with the metals ordered in a 2×2 cell", "edges_against_the_facing_vacuum_eV": {"r2SCAN": {"valence": -6.015, "conduction": -4.175}, "HSE06": {"valence": -6.237, "conduction": -4.026}, "HSE06_with_spin_orbit_shift": {"valence": -6.098, "conduction": -4.047}}, "edges_in_this_cell's_zone": ["K", "K"], "gap_eV": 2.051, "least_direct_gap_eV": 2.051, "vacuum_rise_from_far_to_facing_side_eV": 0.0, "before_relaxing": {"symbols": ["S", "Mo", "S", "S", "Mo", "S", "S", "W", "S", "S", "W", "S"], "cell": [[6.3142, 0.0, 0.0], [-3.1571, 5.468258, 0.0], [0.0, 0.0, 17.153204]], "positions": [[-0.0, 1.822753, 7.0], [0.0, 0.0, 8.576602], [-0.0, 1.822753, 10.153204], [-1.57855, 4.556881, 7.0], [-1.57855, 2.734129, 8.576602], [-1.57855, 4.556881, 10.153204], [3.1571, 1.822753, 7.0], [3.1571, 0.0, 8.576602], [3.1571, 1.822753, 10.153204], [1.57855, 4.556881, 7.0], [1.57855, 2.734129, 8.576602], [1.57855, 4.556881, 10.153204]]}, "relaxed": {"symbols": ["S", "Mo", "S", "S", "Mo", "S", "S", "W", "S", "S", "W", "S"], "cell": [[6.349885, 0.000298, 0.0], [-3.174685, 5.498715, 0.0], [0.0, 0.0, 17.119215]], "positions": [[0.002468, 1.83433, 7.0], [0.004849, 0.0028, 8.559608], [0.002468, 1.83433, 10.119215], [-1.584874, 4.583688, 7.0], [-1.582493, 2.752157, 8.559608], [-1.584874, 4.583688, 10.119215], [3.172849, 1.831845, 7.001734], [-0.004997, 5.49583, 8.559608], [3.172849, 1.831845, 10.117481], [1.585507, 4.581203, 7.001734], [1.582345, 2.746472, 8.559608], [1.585507, 4.581203, 10.117481]]}}, "alignment": "type I, with both carriers lowest in HfSe₂", "barriers_from_first_into_second_eV": {"electron": 0.737, "hole": 0.182}, "stack": {"principal_strains": [[0.0137, 0.0136], [-0.0131, -0.0131]], "spacing_A": 3.434, "rigid_binding_meV_per_A2": 15.61, "rise_of_second_sheet_by_the_dipole_eV": -0.008, "before_relaxing": {"symbols": ["Se", "Hf", "Se", "Se", "Hf", "Se", "Se", "Hf", "Se", "Se", "Hf", "Se", "Se", "Hf", "Se", "Se", "Hf", "Se", "Se", "Hf", "Se", "Se", "Hf", "Se", "Se", "Hf", "Se", "Se", "Hf", "Se", "Se", "Hf", "Se", "Se", "Hf", "Se", "Se", "Hf", "Se", "Se", "Hf", "Se", "Se", "Hf", "Se", "Se", "Hf", "Se", "Se", "Hf", "Se", "Se", "Hf", "Se", "Se", "Hf", "Se", "S", "Mo", "S", "S", "Mo", "S", "S", "W", "S", "S", "W", "S", "S", "Mo", "S", "S", "Mo", "S", "S", "W", "S", "S", "W", "S", "S", "Mo", "S", "S", "Mo", "S", "S", "W", "S", "S", "W", "S", "S", "Mo", "S", "S", "Mo", "S", "S", "W", "S", "S", "W", "S", "S", "Mo", "S", "S", "Mo", "S", "S", "W", "S", "S", "W", "S", "S", "Mo", "S", "S", "Mo", "S", "S", "W", "S", "S", "W", "S", "S", "Mo", "S", "S", "Mo", "S", "S", "W", "S", "S", "W", "S"], "cell": [[16.580107, 0.0, 0.0], [8.290351, 14.358052, 0.0], [0.0, 0.0, 23.572993]], "positions": [[14.834917, 4.030331, 7.0], [17.016504, 3.778435, 8.557389], [16.143908, 5.793601, 10.114778], [11.344336, 2.518957, 7.0], [13.525924, 2.267061, 8.557389], [12.653328, 4.282227, 10.114778], [7.853756, 1.007583, 7.0], [10.035344, 0.755687, 8.557389], [9.162748, 2.770853, 10.114778], [18.761893, 9.320139, 7.0], [20.943481, 9.068243, 8.557389], [20.070885, 11.083409, 10.114778], [15.271313, 7.808765, 7.0], [17.452901, 7.556869, 8.557389], [16.580305, 9.572035, 10.114778], [11.780733, 6.297391, 7.0], [13.962321, 6.045495, 8.557389], [13.089725, 8.060661, 10.114778], [8.290153, 4.786018, 7.0], [10.47174, 4.534122, 8.557389], [9.599145, 6.549287, 10.114778], [4.799573, 3.274644, 7.0], [6.98116, 3.022748, 8.557389], [6.108564, 5.037914, 10.114778], [1.308993, 1.76327, 7.0], [3.49058, 1.511374, 8.557389], [2.617984, 3.52654, 10.114778], [14.39852, 0.251896, 7.0], [0.0, 0.0, 8.557389], [15.707511, 2.015166, 10.114778], [19.19829, 13.098574, 7.0], [21.379878, 12.846678, 8.557389], [12.216931, 0.503792, 10.114778], [15.70771, 11.5872, 7.0], [17.889298, 11.335304, 8.557389], [17.016702, 13.35047, 10.114778], [12.21713, 10.075826, 7.0], [14.398717, 9.82393, 8.557389], [13.526122, 11.839096, 10.114778], [8.72655, 8.564452, 7.0], [10.908137, 8.312556, 8.557389], [10.035541, 10.327722, 10.114778], [5.23597, 7.053078, 7.0], [7.417557, 6.801182, 8.557389], [6.544961, 8.816348, 10.114778], [18.325497, 5.541704, 7.0], [3.926977, 5.289809, 8.557389], [19.634488, 7.304974, 10.114778], [12.653527, 13.854261, 7.0], [14.835114, 13.602365, 8.557389], [5.672168, 1.259479, 10.114778], [9.162946, 12.342887, 7.0], [11.344534, 12.090991, 8.557389], [10.471938, 14.106157, 10.114778], [22.252474, 10.831513, 7.0], [7.853954, 10.579617, 8.557389], [23.561465, 12.594783, 10.114778], [19.848352, 8.715946, 16.572993], [20.437773, 10.424707, 15.013385], [19.848352, 8.715946, 13.453778], [3.860327, 5.639221, 16.572993], [21.029856, 7.347982, 15.013385], [3.860327, 5.639221, 13.453778], [16.892744, 9.742504, 16.571259], [18.672533, 5.299007, 15.013385], [16.892744, 9.742504, 13.455512], [17.484826, 6.665778, 16.571259], [18.080451, 8.375733, 15.013385], [17.484826, 6.665778, 13.455512], [13.926927, 10.767097, 16.572993], [14.516349, 12.475857, 15.013385], [13.926927, 10.767097, 13.453778], [14.51901, 7.690371, 16.572993], [15.108432, 9.399132, 15.013385], [14.51901, 7.690371, 13.453778], [10.97132, 11.793654, 16.571259], [12.751109, 7.350158, 15.013385], [10.97132, 11.793654, 13.455512], [11.563402, 8.716929, 16.571259], [12.159026, 10.426883, 15.013385], [11.563402, 8.716929, 13.455512], [15.111093, 4.613646, 16.572993], [15.700515, 6.322406, 15.013385], [15.111093, 4.613646, 13.453778], [15.703176, 1.53692, 16.572993], [16.292598, 3.245681, 15.013385], [15.703176, 1.53692, 13.453778], [12.155486, 5.640204, 16.571259], [13.935275, 1.196707, 15.013385], [12.155486, 5.640204, 13.455512], [12.747568, 2.563478, 16.571259], [13.343193, 4.273433, 15.013385], [12.747568, 2.563478, 13.455512], [9.189669, 6.664796, 16.572993], [9.77909, 8.373556, 15.013385], [9.189669, 6.664796, 13.453778], [9.781751, 3.58807, 16.572993], [10.371173, 5.296832, 15.013385], [9.781751, 3.58807, 13.453778], [6.234061, 7.691354, 16.571259], [8.013851, 3.247857, 15.013385], [6.234061, 7.691354, 13.455512], [6.826144, 4.614628, 16.571259], [7.421768, 6.324583, 15.013385], [6.826144, 4.614628, 13.455512], [10.373835, 0.511345, 16.572993], [10.963257, 2.220106, 15.013385], [10.373835, 0.511345, 13.453778], [19.256268, 11.792671, 16.572993], [19.84569, 13.501433, 15.013385], [19.256268, 11.792671, 13.453778], [7.418227, 1.537903, 16.571259], [17.488367, 11.452458, 15.013385], [7.418227, 1.537903, 13.455512], [16.30066, 12.819229, 16.571259], [8.605934, 0.171132, 15.013385], [16.30066, 12.819229, 13.455512], [4.452411, 2.562496, 16.572993], [5.041832, 4.271256, 15.013385], [4.452411, 2.562496, 13.453778], [13.334844, 13.843822, 16.572993], [5.633915, 1.194531, 15.013385], [13.334844, 13.843822, 13.453778], [18.07691, 3.589053, 16.571259], [11.566943, 13.503608, 15.013385], [18.07691, 3.589053, 13.455512], [2.088885, 0.512328, 16.571259], [2.68451, 2.222282, 15.013385], [2.088885, 0.512328, 13.455512], [8.005503, 12.818247, 16.572993], [25.175032, 14.527007, 15.013385], [8.005503, 12.818247, 13.453778], [8.597585, 9.741521, 16.572993], [9.187007, 11.450282, 15.013385], [8.597585, 9.741521, 13.453778], [21.630002, 13.844805, 16.571259], [6.829684, 9.401308, 15.013385], [21.630002, 13.844805, 13.455512], [22.222085, 10.768079, 16.571259], [22.817709, 12.478034, 15.013385], [22.222085, 10.768079, 13.455512]]}, "relaxed": {"symbols": ["Se", "Hf", "Se", "Se", "Hf", "Se", "Se", "Hf", "Se", "Se", "Hf", "Se", "Se", "Hf", "Se", "Se", "Hf", "Se", "Se", "Hf", "Se", "Se", "Hf", "Se", "Se", "Hf", "Se", "Se", "Hf", "Se", "Se", "Hf", "Se", "Se", "Hf", "Se", "Se", "Hf", "Se", "Se", "Hf", "Se", "Se", "Hf", "Se", "Se", "Hf", "Se", "Se", "Hf", "Se", "Se", "Hf", "Se", "Se", "Hf", "Se", "S", "Mo", "S", "S", "Mo", "S", "S", "W", "S", "S", "W", "S", "S", "Mo", "S", "S", "Mo", "S", "S", "W", "S", "S", "W", "S", "S", "Mo", "S", "S", "Mo", "S", "S", "W", "S", "S", "W", "S", "S", "Mo", "S", "S", "Mo", "S", "S", "W", "S", "S", "W", "S", "S", "Mo", "S", "S", "Mo", "S", "S", "W", "S", "S", "W", "S", "S", "Mo", "S", "S", "Mo", "S", "S", "W", "S", "S", "W", "S", "S", "Mo", "S", "S", "Mo", "S", "S", "W", "S", "S", "W", "S"], "cell": [[16.580107, 0.0, 0.0], [8.290351, 14.358052, 0.0], [0.0, 0.0, 23.659749]], "positions": [[14.834479, 4.031641, 7.000379], [17.016176, 3.779104, 8.538049], [16.14354, 5.794841, 10.076949], [11.344688, 2.519018, 7.000473], [13.525268, 2.266909, 8.537538], [12.65434, 4.281199, 10.077445], [7.852765, 1.007718, 7.000433], [10.035566, 0.755828, 8.536932], [9.160194, 2.768325, 10.073615], [18.762847, 9.320047, 7.00091], [20.943906, 9.068226, 8.538314], [20.073469, 11.080135, 10.07428], [15.270566, 7.80791, 7.000617], [17.453329, 7.556477, 8.537551], [16.577688, 9.570876, 10.066065], [11.781852, 6.297023, 7.0007], [13.962225, 6.045322, 8.538802], [13.08908, 8.060417, 10.076934], [8.290076, 4.785669, 7.0], [10.472425, 4.534194, 8.53789], [9.601885, 6.548019, 10.06658], [4.799513, 3.273803, 7.000526], [6.981247, 3.022142, 8.538131], [6.10479, 5.039939, 10.070895], [1.309543, 1.763467, 7.001213], [3.491221, 1.511802, 8.538404], [2.621356, 3.525863, 10.07523], [14.398156, 0.251392, 7.000764], [0.000208, -0.000433, 8.538561], [15.707594, 2.018749, 10.067246], [19.198925, 13.098586, 7.00042], [21.379797, 12.846506, 8.537973], [12.21642, 0.504798, 10.077484], [15.707459, 11.587884, 7.001189], [17.889504, 11.335694, 8.538267], [17.020443, 13.352816, 10.071883], [12.216746, 10.075669, 7.000086], [14.398328, 9.82336, 8.53786], [13.525503, 11.842176, 10.074731], [8.726316, 8.565031, 7.000941], [10.908209, 8.313221, 8.537582], [10.036373, 10.327791, 10.077507], [5.236163, 7.053834, 7.000642], [7.416966, 6.801115, 8.538117], [6.546528, 8.819712, 10.076054], [18.325189, 5.54122, 7.000184], [3.926712, 5.289665, 8.536864], [19.63374, 7.303496, 10.076724], [12.654908, 13.854719, 7.000269], [14.834633, 13.602861, 8.538608], [5.672095, 1.259428, 10.079265], [9.162555, 12.342546, 7.000584], [11.344821, 12.090775, 8.536956], [10.472368, 14.101958, 10.070354], [22.252197, 10.83088, 7.000199], [7.853996, 10.579443, 8.538142], [23.557518, 12.594249, 10.074391], [19.850561, 8.716295, 16.65582], [20.43835, 10.426191, 15.080848], [19.849835, 8.719625, 13.505989], [3.860722, 5.639493, 16.654098], [4.4495, 7.348054, 15.080498], [3.862408, 5.638453, 13.502571], [16.892219, 9.741634, 16.658458], [18.671557, 5.299142, 15.079326], [16.893423, 9.742829, 13.519816], [17.483335, 6.664515, 16.655016], [18.081718, 8.37503, 15.084101], [17.485239, 6.667315, 13.506342], [13.927989, 10.766994, 16.655823], [14.514935, 12.475311, 15.081996], [13.930418, 10.76345, 13.509084], [14.520261, 7.68988, 16.655806], [15.109957, 9.397971, 15.084542], [14.524417, 7.68924, 13.504782], [10.969467, 11.793423, 16.653629], [12.751283, 7.351186, 15.079249], [10.971522, 11.795005, 13.505768], [11.562561, 8.716464, 16.653958], [12.157993, 10.42685, 15.080562], [11.560323, 8.716963, 13.506283], [15.110934, 4.614522, 16.65457], [15.701737, 6.321749, 15.079994], [15.111271, 4.611123, 13.503666], [15.703878, 1.536716, 16.658518], [16.291865, 3.245625, 15.084056], [15.705073, 1.534462, 13.517432], [12.154626, 5.641114, 16.652418], [13.934138, 1.195185, 15.083574], [12.152627, 5.643428, 13.505144], [12.7464, 2.563396, 16.655198], [13.341516, 4.273048, 15.078673], [12.746604, 2.561928, 13.506082], [9.19084, 6.665494, 16.659749], [9.778839, 8.374775, 15.083334], [9.18829, 6.666586, 13.518253], [9.784513, 3.588023, 16.656359], [10.371959, 5.298275, 15.084271], [9.785804, 3.592212, 13.51053], [6.230979, 7.692109, 16.655442], [8.015026, 3.246837, 15.083015], [6.231704, 7.686713, 13.51039], [6.823911, 4.613195, 16.655757], [7.419769, 6.323623, 15.085903], [6.829081, 4.612152, 13.514285], [10.374706, 0.512057, 16.655329], [10.964556, 2.220083, 15.081025], [10.373796, 0.511404, 13.503686], [19.257991, 11.794088, 16.655938], [19.846377, 13.50272, 15.080944], [19.255344, 11.796263, 13.509635], [7.416726, 1.536393, 16.65372], [17.487339, 11.453253, 15.085022], [7.418107, 1.536995, 13.504606], [16.297816, 12.819959, 16.654447], [8.605143, 0.170882, 15.080016], [16.294825, 12.816046, 13.512471], [4.45467, 2.562339, 16.656992], [5.04243, 4.270921, 15.080986], [4.453369, 2.564108, 13.503458], [13.335819, 13.844354, 16.656089], [5.634391, 1.194953, 15.079438], [13.335202, 13.844885, 13.503178], [18.075439, 3.589677, 16.654493], [11.565963, 13.503796, 15.081567], [18.07133, 3.58834, 13.510783], [2.088173, 0.513007, 16.656641], [2.684068, 2.224298, 15.082868], [2.086794, 0.515995, 13.515304], [8.006245, 12.817386, 16.65571], [0.30601, 0.169062, 15.086174], [8.01183, 12.819186, 13.508672], [8.598346, 9.741544, 16.657298], [9.188188, 11.449556, 15.080903], [8.596105, 9.74046, 13.505174], [21.628443, 13.843483, 16.655214], [6.828389, 9.400847, 15.080567], [21.631837, 13.843312, 13.50685], [22.220768, 10.767986, 16.652466], [22.817942, 12.477421, 15.079518], [22.221014, 10.767837, 13.502675]]}}, "notes_on_the_results": {"warnings": ["One barrier is too near zero for this method to settle the type of alignment."]}, "run_times": ["r²SCAN+rVV10 relaxation of a free sheet in VASP, on 9×9 k-points (3 atoms): 416 s on 16 vCPUs (AMD EPYC).", "r²SCAN and HSE06 bands of a free sheet in VASP, on 12×12 k-points (3 atoms): 106 s on 16 vCPUs (Intel Xeon).", "r²SCAN bands of a free sheet with spin–orbit coupling in VASP, on 24×24 k-points (3 atoms): 241 s on 16 vCPUs (AMD EPYC).", "r²SCAN+rVV10 relaxation of a free sheet in VASP, on 5×5 k-points (12 atoms): 887 s on 16 vCPUs (AMD EPYC).", "r²SCAN and HSE06 bands of a free sheet in VASP, on 6×6 k-points (12 atoms): 373 s on 60 vCPUs (Intel Xeon).", "r²SCAN bands of a free sheet with spin–orbit coupling in VASP, on 6×6 k-points (12 atoms): 262 s on 60 vCPUs (Intel Xeon).", "r²SCAN+rVV10 search for the stack's spacing in VASP, on 2×2 k-points (141 atoms): 3,871 s on 60 vCPUs (Intel Xeon).", "r²SCAN+rVV10 relaxation of the stack in VASP, on 2×2 k-points (141 atoms): 6,585 s on 60 vCPUs (AMD EPYC).", "r²SCAN+rVV10 energy and dipole of the stack in VASP, on 2×2 k-points (141 atoms): 2,014 s on 60 vCPUs (Intel Xeon).", "r²SCAN+rVV10 energy and dipole of the stack's lower sheet in VASP, on 2×2 k-points (57 atoms): 1,667 s on 60 vCPUs (AMD EPYC).", "r²SCAN+rVV10 energy and dipole of the stack's upper sheet in VASP, on 2×2 k-points (84 atoms): 2,813 s on 60 vCPUs (AMD EPYC)."]}